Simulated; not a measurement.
{"formula": "Sc4NiPdCu2", "space_group": "R-3m", "property": "orbital make-up of the electronic states", "method": {"name": "r²SCAN, with Löwdin's projections of the states", "program": "our DFT code", "known_error": "In our tests on 61 crystals, our DFT code and VASP agreed within 0.05 eV on a centre and 1 point on a share nine times in ten, but another choice of orbitals often changes a share by 10 to 60% of itself, and typically moves a centre by 0.1 eV, or by 0.3 for an early metal's d and 0.7 for a metal's p."}, "notes": ["Our DFT code projects the states on free atoms' orbitals, made orthogonal by Löwdin's method, and our own script averages over energy, so counts and shares are approximate.", "A shell's centre is the mean energy of the middle 80% of its filled states, over all its element's atoms, and its marks are the means around their 10% and 90% points. Its count includes its share of the bonds, so a formally empty shell has one too.", "Energies are from the Fermi level, and states are counted down to −12 eV, or −17 for Sc 3d. A shell may have gaps between its marks, so its centre is a mean and needn't be a level. Weight in a distant band can pull a mark far out, and the centre too.", "Densities of states are of both spins, and are converged to about 5%, except beside narrow peaks and in dips. Those at the Fermi level are averaged over about 0.1 eV, so beside a steep edge they take in its tail.", "The rest of the states lies in shells that aren't named, such as most elements' outer s, or in no orbital, as between the atoms. Most metals' empty p shells aren't projected on, so their neighbours' counts and shares take in part of that weight.", "The d shell of Sc is wide enough to take in part of the neighbours' states, so its weight in the filled states and at the Fermi level can be too high."], "values": {"filled_shells": {"Sc 3d": {"electrons_per_atom": 1.9, "centre_eV": -2.09, "lower_mark_eV": -4.2, "upper_mark_eV": -0.3}, "Ni 3d": {"electrons_per_atom": 8.9, "centre_eV": -2.03, "lower_mark_eV": -2.7, "upper_mark_eV": -1.3}, "Pd 4d": {"electrons_per_atom": 9.3, "centre_eV": -3.77, "lower_mark_eV": -4.5, "upper_mark_eV": -2.8}, "Cu 3d": {"electrons_per_atom": 9.7, "centre_eV": -3.39, "lower_mark_eV": -4.0, "upper_mark_eV": -2.7}}, "states_at_the_fermi_level_per_eV_per_atom": 0.72, "mean_states_per_eV_per_atom_in_ranges_from_the_fermi_level": {"−1.5 to 0 eV": 0.55, "−0.3 to 0 eV": 0.64, "0 to 0.3 eV": 0.67, "0 to 1.5 eV": 0.91}, "shares_at_the_fermi_level_percent": {"Sc 3d": 53, "Ni 3d": 9, "Cu 3d": 4, "Pd 4d": 3, "the rest": 30}, "states_at_the_fermi_level_per_eV_per_atom_of_its_element": {"Sc 3d": 0.77, "Ni 3d": 0.5, "Pd 4d": 0.18, "Cu 3d": 0.13}}, "structure": {"cell": {"a": 4.566, "c": 22.356}, "sites": [["Sc", "6c", 0, 0, 0.122], ["Sc", "6c", 0, 0, 0.3723], ["Ni", "3a", 0, 0, 0], ["Pd", "3b", 0, 0, 0.5], ["Cu", "6c", 0, 0, 0.2496]], "relaxed_in": "r²SCAN", "starting_structure": "a calculated one from the Alexandria database"}, "ground_state": {"method": "r²SCAN", "program": "our DFT code", "energy_above_hull_meV_per_atom": 4, "magnetic_order": "none"}, "notes_on_the_results": {"notes": ["Within 1.5 eV of the Fermi level the density of states, per eV and atom and averaged over about 0.1 eV, is highest (1.88) at +1.00 eV. It stays above half of that from +0.63 to +1.13 eV. Within 1.5 eV of the Fermi level it is lowest (0.29) at +1.30 eV."]}, "run_times": {"this_property": ["Our DFT code, r²SCAN single point with density of states (8 atoms, 9×9×9 k-mesh, 17×17×17 k-mesh for the density of states): 27 s on 16 vCPUs (AMD EPYC)."]}}